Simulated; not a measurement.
{"formula": "FeTiO3", "space_group": "Pnma", "property": "refractive index and optical absorption", "method": {"name": "r²SCAN+U by independent particles, moved to HSE06's gap, without excitons, local fields, phonons or spin–orbit coupling", "program": "dft", "known_error": "We have no test on magnets, and in our tests on 54 other crystals with direct gaps over 1.2 eV, it missed the refractive index measured below the gap by 3% on average."}, "notes": ["In a magnet one shift for all transitions is crude, and those within an ion's own shell, which colour many such crystals, are missing.", "The onsets share the error of HSE06's gap. In our tests on 44 magnetic insulators of 3d metals, HSE06 missed the measured gap, mostly an edge of absorption, by 0.7 eV on average, and was usually too wide.", "Coordinates of k are in the reciprocal axes of the conventional cell.", "The remaining notes are on the crystal's structure and ground state.", "In our tests on oxides, the gap in r²SCAN with a U missed measured ones by 0.5 eV on average, and was about as often too wide as too narrow.", "r²SCAN+U can choose the wrong magnetic order, or give one to a crystal that really has none."], "caution": "Some of these results are doubtful; see the notes after them.", "structure": {"cell": {"a": 5.224, "b": 7.477, "c": 5.193}, "sites": [["Fe", "4c", 0.0374, 0.25, 0.5108], ["Ti", "4a", 0, 0, 0], ["O", "4c", 0.4395, 0.25, 0.6056], ["O", "8d", 0.1794, 0.5573, 0.6743]], "relaxed_in": "r²SCAN+U (U = 2.5 eV on Fe and 1.4 eV on Ti)", "starting_structure": "a calculated one from the Open Quantum Materials Database"}, "values": {"refractive_index_at_long_wavelengths": 2.45, "electronic_permittivity": 5.99, "refractive_index_at_589_nm": 2.73, "refractive_index_at_589_nm_by_polarisation": {"along a": 2.76, "along b": 2.68, "along c": 2.75}, "birefringence_at_long_wavelengths": 0.057, "birefringence_at_589_nm": 0.079, "abbe_number": null, "onset_of_direct_absorption_at_1_per_μm_eV": 2.09, "onset_above_band_gap_eV": 0.1, "onset_of_direct_absorption_at_10_per_μm_eV": 3.41, "direct_absorption_at_589_nm_per_μm": 1.2, "efficiency_of_an_ideal_solar_cell_0.5_μm_thick_by_direct_absorption_percent": 19.6}, "measured": ["Measured on FeTiO3 (ilmenite, R-3): refractive index 2.7 (at 589 nm, in the basal plane)."], "ground_state": {"method": "r²SCAN+U", "program": "dft", "energy_above_hull_meV_per_atom": 63, "magnetic_order": "antiferromagnetic"}, "notes_on_the_results": {"notes": ["Every transition is moved up by 0.51 eV, which makes the least direct gap 2.03 eV, as in HSE06. The band gap in HSE06 is 2.00 eV, and without phonons nothing is absorbed between the two.", "The transition across r²SCAN+U's least direct gap, at a point near k = (0.46, 0, 0.43), is weak: its Kane energy 2|p|²/m is 0.02 eV, as a mean over polarisations (0.02 along a, 0.00 along b and 0.04 along c). No transition at that point up to 3.0 eV higher has a mean Kane energy of 1 eV.", "Some polarisation reaches 1 per μm at 2.07 eV, and at 2.15 eV all of them do, a spread of 0.09 eV. By axis, it is first reached at 2.07 eV along a, 2.15 eV along b and 2.08 eV along c.", "Up to 9 eV, the mean ε₂, smoothed, has peaks of 1.0 at 2.8 eV, 7.1 at 4.9 eV and 5.7 at 7.4 eV.", "Light of 589 nm lies above the direct gap, so the index there is the real part of a complex one, which we haven't tested and which can change fast with the wavelength. The mean index rises by 0.0431 from 656 to 486 nm, for an Abbe number of 40.1, which doesn't count, since the crystal absorbs at or near those wavelengths.", "Sunlight (AM1.5G) offers 14.6 mA/cm² above the band gap of 2.00 eV, of which a film 500 nm thick on a mirror, with no reflection at its front, absorbs 12.6. With only the radiative loss of a perfect absorber with that gap, a film's efficiency would be 19.6%.", "The remaining notes are on the crystal's structure and ground state.", "The crystal lies 63 meV per atom above another structure of this formula, one from the Materials Project in space group P-1."]}, "run_times": {"this_property": ["HSE06 single point with band energies (20 atoms, 32 k-points, bands at 3 k-points, spin-polarised): 63 s on 16 vCPUs (AMD EPYC).", "r²SCAN+U single point with independent-particle optics, 2 runs (20 atoms, 200 k-points, spin-polarised): 59 s (1 k-point for the optics, 67 empty bands) and 14 min (90 empty bands) on 16 vCPUs (AMD EPYC).", "Together these used 4.2 vCPU-hours."]}}